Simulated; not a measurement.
{"material": "amorphous Si₀.₇Al₀.₃O₁.₅₉N₀.₁₈ on GaN", "family": "amorphous insulators on GaN and silicon carbide", "design": {"channel": "GaN", "host": "Si", "guest": "Al", "share": 0.3, "nitrogen": 0.1}, "what": "one periodic stack of amorphous Si₀.₇Al₀.₃O₁.₅₉N₀.₁₈ and GaN(0001), with two interfaces", "formula": "Al14Ga120H18N130O79Si32", "method": "Quenched from the melt with the learned potential PET-MAD, and partly relaxed in r²SCAN with the channel's inner planes held. The barriers use this stack's line-up, HSE06 edges for the channel, and dielectric-dependent PBE0 edges for the vibrating glass. The channel is two mirrored halves, whose backs are capped with hydrogen and face each other across a gap.", "check_against_measurements": {"summary": "Barriers for holes were compared with 18 photoemission values from three groups, mostly of simple oxides on GaN. A change of insulator within one group's values was 0.63 eV off, against 1.03 eV for predicting no change, but among the metal oxides alone it was hardly better than predicting no change. Barriers for electrons failed the same check (1.6 eV off, no better than no change), and oxynitrides, the interface's own dipole and the other properties are unchecked.", "properties": {"barrier for holes": {"bar": "missed, with an error in a change of 0.63 eV, where 0.5 was allowed and predicting no change gives 1.03", "least_change_taken_as_resolved": "0.65 eV"}}, "failed": {"barrier for electrons": "an error in a change of 1.63 eV, against a bar of 0.50 and 1.60 for predicting no change"}}, "known_limit": "Against 12 measured cases on GaN and SiC, ten of this method's conduction edges were within about 0.8 eV, as often high as low. MgO's was about 3 eV too low, and that of an oxide of Al and Ti 1.5 eV too high. So a change in the barrier for electrons between insulators was no better than predicting none.", "caveats": ["By our own rule, a cell is partly crystallised if its cations' strongest Bragg peak is over half a perfect crystal's. Glassy ones have 0.15 to 0.4 of it, and some lie between.", "The hybrid's gaps of these glasses can miss those of real films by about 2 eV either way. Silica's is 9.9 eV against a measured 8.9 (Afanas'ev and Stesmans, 2000), and MgO's barriers on GaN are 2.3 eV for holes and 0.1 for electrons, against a measured 1.2 and 2.8 (Supardan and colleagues, 2019)."], "against_photoemission": "This very pair wasn't compared. In the check's SiO₂ on GaN, the barrier for holes is within 0.1 eV of the median of 2 series of measurements (whose values span 1.2 eV). Nitrogen moves the valence edge, and this design may miss by another amount.", "quench_ps": 13.8, "partly_crystallised": false, "strongest_bragg_peak_of_the_cations": 0.217, "barriers_ev": {"electrons": 3.986, "holes": 0.942}, "r2scan_gap_at_one_k_point_ev": 1.311, "largest_force_left_ev_angstrom": 0.079, "structure_from_learned_potential": {"lattice_angstrom": [[9.567, 5.524, 0.0], [-9.567, 5.524, 0.0], [0.0, 0.0, 46.924]], "sites_fractional": [["Ga", 0.0044, 0.5051, 0.5968], ["Ga", 0.1678, 0.8317, 0.5942], ["Ga", 0.0054, 0.0015, 0.6006], ["Ga", 0.1616, 0.3278, 0.6056], ["Ga", 0.334, 0.6619, 0.5974], ["Ga", 0.3433, 0.1678, 0.5963], ["Ga", 0.5014, 0.4935, 0.5993], ["Ga", 0.6706, 0.8353, 0.5967], ["Ga", 0.5037, 0.9981, 0.5926], ["Ga", 0.6797, 0.3373, 0.5941], ["Ga", 0.8346, 0.6714, 0.5998], ["Ga", 0.8363, 0.1653, 0.5978], ["N", 0.1698, 0.6656, 0.5827], ["N", 0.3352, 0.998, 0.5825], ["N", 0.1736, 0.1694, 0.5869], ["N", 0.3316, 0.4909, 0.5871], ["N", 0.5005, 0.8273, 0.5832], ["N", 0.5088, 0.3347, 0.5833], ["N", 0.6624, 0.6638, 0.5849], ["N", 0.8386, 0.002, 0.5839], ["N", 0.6715, 0.1661, 0.5825], ["N", 0.8415, 0.5096, 0.5836], ["N", 0.0026, 0.8349, 0.5842], ["N", 0.0014, 0.3348, 0.586], ["Ga", 0.167, 0.6661, 0.5417], ["Ga", 0.3329, 0.0, 0.5412], ["Ga", 0.1666, 0.1675, 0.5442], ["Ga", 0.3323, 0.4969, 0.5442], ["Ga", 0.4999, 0.831, 0.5418], ["Ga", 0.5008, 0.3341, 0.542], ["Ga", 0.6657, 0.6656, 0.5431], ["Ga", 0.8346, 0.0006, 0.5426], ["Ga", 0.6683, 0.1671, 0.5413], ["Ga", 0.8355, 0.5029, 0.5422], ["Ga", 0.9992, 0.8338, 0.5428], ["Ga", 0.0011, 0.3334, 0.5435], ["N", 0.0, 0.5, 0.529], ["N", 0.1667, 0.8333, 0.529], ["N", 0.0, 0.0, 0.529], ["N", 0.1667, 0.3333, 0.529], ["N", 0.3333, 0.6667, 0.529], ["N", 0.3333, 0.1667, 0.529], ["N", 0.5, 0.5, 0.529], ["N", 0.6667, 0.8333, 0.529], ["N", 0.5, 0.0, 0.529], ["N", 0.6667, 0.3333, 0.529], ["N", 0.8333, 0.6667, 0.529], ["N", 0.8333, 0.1667, 0.529], ["Ga", 0.0, 0.5, 0.4872], ["Ga", 0.1667, 0.8333, 0.4872], ["Ga", 0.0, 0.0, 0.4872], ["Ga", 0.1667, 0.3333, 0.4872], ["Ga", 0.3333, 0.6667, 0.4872], ["Ga", 0.3333, 0.1667, 0.4872], ["Ga", 0.5, 0.5, 0.4872], ["Ga", 0.6667, 0.8333, 0.4872], ["Ga", 0.5, 0.0, 0.4872], ["Ga", 0.6667, 0.3333, 0.4872], ["Ga", 0.8333, 0.6667, 0.4872], ["Ga", 0.8333, 0.1667, 0.4872], ["N", 0.1667, 0.6667, 0.4736], ["N", 0.3333, 1.0, 0.4736], ["N", 0.1667, 0.1667, 0.4736], ["N", 0.3333, 0.5, 0.4736], ["N", 0.5, 0.8333, 0.4736], ["N", 0.5, 0.3333, 0.4736], ["N", 0.6667, 0.6667, 0.4736], ["N", 0.8333, 1.0, 0.4736], ["N", 0.6667, 0.1667, 0.4736], ["N", 0.8333, 0.5, 0.4736], ["N", 0.0, 0.8333, 0.4736], ["N", 1.0, 0.3333, 0.4736], ["Ga", 0.1667, 0.6667, 0.4319], ["Ga", 0.3333, 1.0, 0.4319], ["Ga", 0.1667, 0.1667, 0.4319], ["Ga", 0.3333, 0.5, 0.4319], ["Ga", 0.5, 0.8333, 0.4319], ["Ga", 0.5, 0.3333, 0.4319], ["Ga", 0.6667, 0.6667, 0.4319], ["Ga", 0.8333, 1.0, 0.4319], ["Ga", 0.6667, 0.1667, 0.4319], ["Ga", 0.8333, 0.5, 0.4319], ["Ga", 0.0, 0.8333, 0.4319], ["Ga", 1.0, 0.3333, 0.4319], ["N", 0.0, 0.5, 0.4183], ["N", 0.1667, 0.8333, 0.4183], ["N", 0.0, 0.0, 0.4183], ["N", 0.1667, 0.3333, 0.4183], ["N", 0.3333, 0.6667, 0.4183], ["N", 0.3333, 0.1667, 0.4183], ["N", 0.5, 0.5, 0.4183], ["N", 0.6667, 0.8333, 0.4183], ["N", 0.5, 0.0, 0.4183], ["N", 0.6667, 0.3333, 0.4183], ["N", 0.8333, 0.6667, 0.4183], ["N", 0.8333, 0.1667, 0.4183], ["Ga", 0.0, 0.5, 0.3765], ["Ga", 0.1667, 0.8333, 0.3765], ["Ga", 0.0, 0.0, 0.3765], ["Ga", 0.1667, 0.3333, 0.3765], ["Ga", 0.3333, 0.6667, 0.3765], ["Ga", 0.3333, 0.1667, 0.3765], ["Ga", 0.5, 0.5, 0.3765], ["Ga", 0.6667, 0.8333, 0.3765], ["Ga", 0.5, 0.0, 0.3765], ["Ga", 0.6667, 0.3333, 0.3765], ["Ga", 0.8333, 0.6667, 0.3765], ["Ga", 0.8333, 0.1667, 0.3765], ["N", 0.1667, 0.6667, 0.3629], ["N", 0.3333, 1.0, 0.3629], ["N", 0.1667, 0.1667, 0.3629], ["N", 0.3333, 0.5, 0.3629], ["N", 0.5, 0.8333, 0.3629], ["N", 0.5, 0.3333, 0.3629], ["N", 0.6667, 0.6667, 0.3629], ["N", 0.8333, 1.0, 0.3629], ["N", 0.6667, 0.1667, 0.3629], ["N", 0.8333, 0.5, 0.3629], ["N", 0.0, 0.8333, 0.3629], ["N", 1.0, 0.3333, 0.3629], ["H", 0.3333, 1.0, 0.3412], ["H", 0.1667, 0.1667, 0.3412], ["H", 0.3333, 0.5, 0.3412], ["H", 0.5, 0.8333, 0.3412], ["H", 0.6667, 0.6667, 0.3412], ["H", 0.6667, 0.1667, 0.3412], ["H", 0.8333, 0.5, 0.3412], ["H", 0.0, 0.8333, 0.3412], ["H", 1.0, 0.3333, 0.3412], ["Ga", 0.9798, 0.4804, 0.998], ["Ga", 0.1648, 0.8367, 0.0003], ["Ga", 0.0017, 0.0076, 0.0032], ["Ga", 0.1734, 0.3377, 0.9979], ["Ga", 0.334, 0.6641, 1.0], ["Ga", 0.3321, 0.1676, 0.0036], ["Ga", 0.4997, 0.5005, 0.0004], ["Ga", 0.6707, 0.8314, 0.0006], ["Ga", 0.495, 0.9913, 0.9994], ["Ga", 0.6651, 0.3247, 0.0001], ["Ga", 0.8364, 0.6669, 0.0022], ["Ga", 0.8257, 0.1561, 0.9988], ["N", 0.1557, 0.6604, 0.0096], ["N", 0.3299, 0.9978, 0.0144], ["N", 0.1714, 0.174, 0.0153], ["N", 0.3334, 0.5006, 0.0153], ["N", 0.5027, 0.8318, 0.0138], ["N", 0.502, 0.3322, 0.0134], ["N", 0.6704, 0.6661, 0.0143], ["N", 0.8324, 0.9971, 0.0152], ["N", 0.6613, 0.1595, 0.0137], ["N", 0.8278, 0.4971, 0.0142], ["N", 0.0005, 0.8359, 0.014], ["N", 0.9976, 0.3253, 0.0113], ["Ga", 0.165, 0.6652, 0.0543], ["Ga", 0.3334, 0.9996, 0.056], ["Ga", 0.1678, 0.169, 0.0563], ["Ga", 0.3332, 0.4997, 0.0557], ["Ga", 0.5008, 0.8333, 0.0553], ["Ga", 0.5012, 0.3342, 0.0555], ["Ga", 0.6667, 0.6668, 0.0557], ["Ga", 0.8326, 0.9997, 0.0561], ["Ga", 0.6662, 0.1655, 0.0552], ["Ga", 0.8328, 0.4994, 0.0558], ["Ga", 0.0001, 0.8337, 0.056], ["Ga", 0.0003, 0.3317, 0.0542], ["N", 0.0, 0.5, 0.069], ["N", 0.1667, 0.8333, 0.069], ["N", 0.0, 0.0, 0.069], ["N", 0.1667, 0.3333, 0.069], ["N", 0.3333, 0.6667, 0.069], ["N", 0.3333, 0.1667, 0.069], ["N", 0.5, 0.5, 0.069], ["N", 0.6667, 0.8333, 0.069], ["N", 0.5, 0.0, 0.069], ["N", 0.6667, 0.3333, 0.069], ["N", 0.8333, 0.6667, 0.069], ["N", 0.8333, 0.1667, 0.069], ["Ga", 0.0, 0.5, 0.1107], ["Ga", 0.1667, 0.8333, 0.1107], ["Ga", 0.0, 0.0, 0.1107], ["Ga", 0.1667, 0.3333, 0.1107], ["Ga", 0.3333, 0.6667, 0.1107], ["Ga", 0.3333, 0.1667, 0.1107], ["Ga", 0.5, 0.5, 0.1107], ["Ga", 0.6667, 0.8333, 0.1107], ["Ga", 0.5, 0.0, 0.1107], ["Ga", 0.6667, 0.3333, 0.1107], ["Ga", 0.8333, 0.6667, 0.1107], ["Ga", 0.8333, 0.1667, 0.1107], ["N", 0.1667, 0.6667, 0.1243], ["N", 0.3333, 1.0, 0.1243], ["N", 0.1667, 0.1667, 0.1243], ["N", 0.3333, 0.5, 0.1243], ["N", 0.5, 0.8333, 0.1243], ["N", 0.5, 0.3333, 0.1243], ["N", 0.6667, 0.6667, 0.1243], ["N", 0.8333, 1.0, 0.1243], ["N", 0.6667, 0.1667, 0.1243], ["N", 0.8333, 0.5, 0.1243], ["N", 0.0, 0.8333, 0.1243], ["N", 1.0, 0.3333, 0.1243], ["Ga", 0.1667, 0.6667, 0.166], ["Ga", 0.3333, 1.0, 0.166], ["Ga", 0.1667, 0.1667, 0.166], ["Ga", 0.3333, 0.5, 0.166], ["Ga", 0.5, 0.8333, 0.166], ["Ga", 0.5, 0.3333, 0.166], ["Ga", 0.6667, 0.6667, 0.166], ["Ga", 0.8333, 1.0, 0.166], ["Ga", 0.6667, 0.1667, 0.166], ["Ga", 0.8333, 0.5, 0.166], ["Ga", 0.0, 0.8333, 0.166], ["Ga", 1.0, 0.3333, 0.166], ["N", 0.0, 0.5, 0.1797], ["N", 0.1667, 0.8333, 0.1797], ["N", 0.0, 0.0, 0.1797], ["N", 0.1667, 0.3333, 0.1797], ["N", 0.3333, 0.6667, 0.1797], ["N", 0.3333, 0.1667, 0.1797], ["N", 0.5, 0.5, 0.1797], ["N", 0.6667, 0.8333, 0.1797], ["N", 0.5, 0.0, 0.1797], ["N", 0.6667, 0.3333, 0.1797], ["N", 0.8333, 0.6667, 0.1797], ["N", 0.8333, 0.1667, 0.1797], ["Ga", 0.0, 0.5, 0.2214], ["Ga", 0.1667, 0.8333, 0.2214], ["Ga", 0.0, 0.0, 0.2214], ["Ga", 0.1667, 0.3333, 0.2214], ["Ga", 0.3333, 0.6667, 0.2214], ["Ga", 0.3333, 0.1667, 0.2214], ["Ga", 0.5, 0.5, 0.2214], ["Ga", 0.6667, 0.8333, 0.2214], ["Ga", 0.5, 0.0, 0.2214], ["Ga", 0.6667, 0.3333, 0.2214], ["Ga", 0.8333, 0.6667, 0.2214], ["Ga", 0.8333, 0.1667, 0.2214], ["N", 0.1667, 0.6667, 0.235], ["N", 0.3333, 1.0, 0.235], ["N", 0.1667, 0.1667, 0.235], ["N", 0.3333, 0.5, 0.235], ["N", 0.5, 0.8333, 0.235], ["N", 0.5, 0.3333, 0.235], ["N", 0.6667, 0.6667, 0.235], ["N", 0.8333, 1.0, 0.235], ["N", 0.6667, 0.1667, 0.235], ["N", 0.8333, 0.5, 0.235], ["N", 0.0, 0.8333, 0.235], ["N", 1.0, 0.3333, 0.235], ["H", 0.3333, 1.0, 0.2568], ["H", 0.1667, 0.1667, 0.2568], ["H", 0.3333, 0.5, 0.2568], ["H", 0.5, 0.8333, 0.2568], ["H", 0.6667, 0.6667, 0.2568], ["H", 0.6667, 0.1667, 0.2568], ["H", 0.8333, 0.5, 0.2568], ["H", 0.0, 0.8333, 0.2568], ["H", 1.0, 0.3333, 0.2568], ["Si", 0.9823, 0.7561, 0.9376], ["Si", 0.7025, 0.6818, 0.7025], ["O", 0.0347, 0.0714, 0.9663], ["O", 0.9416, 0.7357, 0.755], ["O", 0.609, 0.9895, 0.6802], ["Si", 0.4366, 0.1011, 0.9475], ["Si", 0.4329, 0.3135, 0.8477], ["Si", 0.1435, 0.0505, 0.9476], ["O", 0.4929, 0.2363, 0.7763], ["Al", 0.5021, 0.8481, 0.8897], ["Al", 0.2048, 0.6438, 0.7294], ["O", 0.749, 0.0678, 0.9648], ["Si", 0.0279, 0.6226, 0.8417], ["Al", 0.5517, 0.3026, 0.6491], ["O", 0.9822, 0.3505, 0.6855], ["O", 0.2983, 0.1662, 0.7309], ["O", 0.8411, 0.0001, 0.9149], ["O", 0.8106, 0.6943, 0.6365], ["O", 0.7452, 0.3052, 0.684], ["O", 0.5854, 0.2323, 0.9599], ["O", 0.3409, 0.6172, 0.7205], ["Si", 0.9555, 0.6882, 0.723], ["Si", 0.3909, 0.0464, 0.8818], ["Si", 0.656, 0.0036, 0.6487], ["Al", 0.8607, 0.3463, 0.655], ["O", 0.4095, 0.1509, 0.6327], ["O", 0.7534, 0.7227, 0.8355], ["O", 0.7919, 0.8314, 0.6877], ["Al", 0.6788, 0.6492, 0.9466], ["O", 0.7819, 0.5539, 0.8695], ["Si", 0.4235, 0.5603, 0.7941], ["O", 0.7264, 0.9393, 0.8306], ["Si", 0.1389, 0.5343, 0.7929], ["N", 0.9539, 0.9695, 0.8575], ["O", 0.8474, 0.3745, 0.967], ["N", 0.3382, 0.0069, 0.6848], ["O", 0.0718, 0.6924, 0.9238], ["O", 0.844, 0.1525, 0.8634], ["Al", 0.1185, 0.3001, 0.6804], ["O", 0.4984, 0.4715, 0.7843], ["Si", 0.3648, 0.5215, 0.9485], ["O", 0.3738, 0.5382, 0.9136], ["O", 0.0986, 0.6307, 0.8726], ["O", 0.8009, 0.1422, 0.7196], ["O", 0.6137, 0.6738, 0.7302], ["Si", 0.5459, 0.1291, 0.767], ["Al", 0.3605, 0.986, 0.6483], ["O", 0.8476, 0.6668, 0.9602], ["O", 0.4261, 0.1137, 0.9139], ["Si", 0.1539, 0.1587, 0.7406], ["O", 0.2378, 0.9044, 0.8815], ["Al", 0.6572, 0.4764, 0.8952], ["N", 0.3363, 0.7753, 0.9088], ["O", 0.174, 0.9052, 0.7811], ["O", 0.6901, 0.8833, 0.6364], ["Al", 0.2841, 0.8519, 0.7689], ["O", 0.5039, 0.6603, 0.8206], ["O", 0.3009, 0.4055, 0.6794], ["Si", 0.4083, 0.813, 0.9415], ["O", 0.207, 0.8258, 0.6339], ["O", 0.2737, 0.8339, 0.7302], ["O", 0.097, 0.2944, 0.6417], ["O", 0.4865, 0.3096, 0.6837], ["O", 0.9181, 0.8065, 0.9136], ["Si", 0.582, 0.3891, 0.7914], ["O", 0.5381, 0.1235, 0.7305], ["O", 0.7911, 0.1588, 0.6381], ["O", 0.0602, 0.8272, 0.7033], ["N", 0.2404, 0.4595, 0.7997], ["Si", 0.4972, 0.5774, 0.89], ["O", 0.7101, 0.2012, 0.777], ["N", 0.4185, 0.9508, 0.9609], ["O", 0.9851, 0.9881, 0.6383], ["Al", 0.6258, 0.0238, 0.7162], ["Si", 0.6371, 0.7704, 0.8392], ["O", 0.5767, 0.8876, 0.9265], ["O", 0.2085, 0.6594, 0.7683], ["O", 0.5504, 0.8712, 0.7337], ["Si", 0.1747, 0.6683, 0.6483], ["O", 0.5285, 0.0153, 0.8771], ["Si", 0.823, 0.3663, 0.7702], ["N", 0.5869, 0.3757, 0.8273], ["Al", 0.9639, 0.9678, 0.897], ["Al", 0.8376, 0.8479, 0.6523], ["O", 0.2234, 0.3839, 0.9603], ["Si", 0.7373, 0.4277, 0.8473], ["Si", 0.0258, 0.8858, 0.7718], ["O", 0.0151, 0.5315, 0.6389], ["O", 0.9798, 0.4218, 0.7827], ["Si", 0.2184, 0.8581, 0.6993], ["O", 0.1306, 0.0673, 0.9146], ["O", 0.4529, 0.6724, 0.77], ["O", 0.4513, 0.9746, 0.7786], ["O", 0.7448, 0.21, 0.9179], ["N", 0.5115, 0.5232, 0.9614], ["O", 0.1036, 0.2195, 0.7144], ["O", 0.7187, 0.4359, 0.9254], ["Si", 0.7395, 0.3171, 0.9399], ["O", 0.717, 0.8216, 0.9603], ["O", 0.035, 0.9985, 0.7486], ["Si", 0.9211, 0.8354, 0.8339], ["O", 0.6401, 0.619, 0.9103], ["O", 0.8375, 0.3781, 0.7361], ["O", 0.2054, 0.7192, 0.681], ["O", 0.0336, 0.598, 0.7222], ["O", 0.58, 0.583, 0.6802], ["O", 0.2932, 0.641, 0.6356], ["Si", 0.8882, 0.0676, 0.8418], ["Si", 0.183, 0.7477, 0.8965], ["N", 0.4845, 0.4296, 0.8756], ["N", 0.5505, 0.7343, 0.8721], ["Si", 0.1751, 0.2785, 0.8056], ["O", 0.3906, 0.156, 0.8599], ["O", 0.5099, 0.9808, 0.6326], ["O", 0.0167, 0.1844, 0.8201], ["O", 0.6846, 0.2963, 0.8688], ["O", 0.7129, 0.3505, 0.6334], ["O", 0.1068, 0.8849, 0.9577], ["O", 0.744, 0.4522, 0.7801], ["O", 0.3113, 0.1337, 0.9608], ["O", 0.888, 0.4756, 0.8326], ["O", 0.9481, 0.8909, 0.8008], ["Si", 0.4503, 0.4368, 0.6726], ["Al", 0.4161, 0.158, 0.709], ["O", 0.1419, 0.6286, 0.8194], ["Si", 0.7383, 0.96, 0.9409], ["N", 0.3625, 0.6698, 0.9609], ["Si", 0.845, 0.2947, 0.7087], ["Si", 0.49, 0.7083, 0.737], ["O", 0.2987, 0.2853, 0.8274], ["O", 0.0104, 0.7581, 0.8389], ["Al", 0.719, 0.1716, 0.8814], ["O", 0.8011, 0.6139, 0.709], ["O", 0.4863, 0.4207, 0.6379], ["O", 0.1786, 0.229, 0.7731]]}, "structure_after_r2scan": {"lattice_angstrom": [[9.567, 5.524, 0.0], [-9.567, 5.524, 0.0], [0.0, 0.0, 46.924]], "sites_fractional": [["Ga", 0.003, 0.5055, 0.597], ["Ga", 0.1669, 0.8323, 0.5944], ["Ga", 0.004, 0.0012, 0.6007], ["Ga", 0.159, 0.3274, 0.6056], ["Ga", 0.3323, 0.6621, 0.5978], ["Ga", 0.343, 0.1688, 0.5969], ["Ga", 0.4998, 0.4936, 0.5995], ["Ga", 0.6693, 0.8352, 0.5969], ["Ga", 0.5023, 0.9983, 0.5929], ["Ga", 0.6774, 0.3373, 0.5943], ["Ga", 0.8331, 0.6713, 0.5999], ["Ga", 0.8349, 0.1652, 0.598], ["N", 0.1685, 0.6658, 0.5827], ["N", 0.3346, 0.9989, 0.5826], ["N", 0.1727, 0.1695, 0.587], ["N", 0.3302, 0.4915, 0.5872], ["N", 0.4994, 0.8277, 0.5834], ["N", 0.5073, 0.3352, 0.5833], ["N", 0.661, 0.664, 0.5849], ["N", 0.8374, 0.0022, 0.584], ["N", 0.6701, 0.1662, 0.5826], ["N", 0.8401, 0.5094, 0.5836], ["N", 0.0016, 0.8348, 0.5842], ["N", 0.9995, 0.3349, 0.5859], ["Ga", 0.1668, 0.6662, 0.5418], ["Ga", 0.3329, 0.0002, 0.5414], ["Ga", 0.1666, 0.1675, 0.5444], ["Ga", 0.3322, 0.4972, 0.5444], ["Ga", 0.4998, 0.831, 0.5421], ["Ga", 0.5006, 0.3341, 0.5422], ["Ga", 0.6655, 0.6657, 0.5432], ["Ga", 0.8345, 0.0007, 0.5428], ["Ga", 0.6682, 0.1671, 0.5415], ["Ga", 0.8354, 0.503, 0.5424], ["Ga", 0.9991, 0.8337, 0.5429], ["Ga", 0.0008, 0.3335, 0.5437], ["N", 0.0, 0.5, 0.529], ["N", 0.1667, 0.8333, 0.529], ["N", 0.0, 0.0, 0.529], ["N", 0.1667, 0.3333, 0.529], ["N", 0.3333, 0.6667, 0.529], ["N", 0.3333, 0.1667, 0.529], ["N", 0.5, 0.5, 0.529], ["N", 0.6667, 0.8333, 0.529], ["N", 0.5, 0.0, 0.529], ["N", 0.6667, 0.3333, 0.529], ["N", 0.8333, 0.6667, 0.529], ["N", 0.8333, 0.1667, 0.529], ["Ga", 0.0, 0.5, 0.4872], ["Ga", 0.1667, 0.8333, 0.4872], ["Ga", 0.0, 0.0, 0.4872], ["Ga", 0.1667, 0.3333, 0.4872], ["Ga", 0.3333, 0.6667, 0.4872], ["Ga", 0.3333, 0.1667, 0.4872], ["Ga", 0.5, 0.5, 0.4872], ["Ga", 0.6667, 0.8333, 0.4872], ["Ga", 0.5, 0.0, 0.4872], ["Ga", 0.6667, 0.3333, 0.4872], ["Ga", 0.8333, 0.6667, 0.4872], ["Ga", 0.8333, 0.1667, 0.4872], ["N", 0.1667, 0.6667, 0.4736], ["N", 0.3333, 1.0, 0.4736], ["N", 0.1667, 0.1667, 0.4736], ["N", 0.3333, 0.5, 0.4736], ["N", 0.5, 0.8333, 0.4736], ["N", 0.5, 0.3333, 0.4736], ["N", 0.6667, 0.6667, 0.4736], ["N", 0.8333, 1.0, 0.4736], ["N", 0.6667, 0.1667, 0.4736], ["N", 0.8333, 0.5, 0.4736], ["N", 0.0, 0.8333, 0.4736], ["N", 1.0, 0.3333, 0.4736], ["Ga", 0.1667, 0.6667, 0.4319], ["Ga", 0.3333, 1.0, 0.4319], ["Ga", 0.1667, 0.1667, 0.4319], ["Ga", 0.3333, 0.5, 0.4319], ["Ga", 0.5, 0.8333, 0.4319], ["Ga", 0.5, 0.3333, 0.4319], ["Ga", 0.6667, 0.6667, 0.4319], ["Ga", 0.8333, 1.0, 0.4319], ["Ga", 0.6667, 0.1667, 0.4319], ["Ga", 0.8333, 0.5, 0.4319], ["Ga", 0.0, 0.8333, 0.4319], ["Ga", 1.0, 0.3333, 0.4319], ["N", 0.0, 0.5, 0.4183], ["N", 0.1667, 0.8333, 0.4183], ["N", 0.0, 0.0, 0.4183], ["N", 0.1667, 0.3333, 0.4183], ["N", 0.3333, 0.6667, 0.4183], ["N", 0.3333, 0.1667, 0.4183], ["N", 0.5, 0.5, 0.4183], ["N", 0.6667, 0.8333, 0.4183], ["N", 0.5, 0.0, 0.4183], ["N", 0.6667, 0.3333, 0.4183], ["N", 0.8333, 0.6667, 0.4183], ["N", 0.8333, 0.1667, 0.4183], ["Ga", 0.0, 0.5, 0.3765], ["Ga", 0.1667, 0.8333, 0.3765], ["Ga", 0.0, 0.0, 0.3765], ["Ga", 0.1667, 0.3333, 0.3765], ["Ga", 0.3333, 0.6667, 0.3765], ["Ga", 0.3333, 0.1667, 0.3765], ["Ga", 0.5, 0.5, 0.3765], ["Ga", 0.6667, 0.8333, 0.3765], ["Ga", 0.5, 0.0, 0.3765], ["Ga", 0.6667, 0.3333, 0.3765], ["Ga", 0.8333, 0.6667, 0.3765], ["Ga", 0.8333, 0.1667, 0.3765], ["N", 0.1667, 0.6667, 0.3629], ["N", 0.3333, 1.0, 0.3629], ["N", 0.1667, 0.1667, 0.3629], ["N", 0.3333, 0.5, 0.3629], ["N", 0.5, 0.8333, 0.3629], ["N", 0.5, 0.3333, 0.3629], ["N", 0.6667, 0.6667, 0.3629], ["N", 0.8333, 1.0, 0.3629], ["N", 0.6667, 0.1667, 0.3629], ["N", 0.8333, 0.5, 0.3629], ["N", 0.0, 0.8333, 0.3629], ["N", 1.0, 0.3333, 0.3629], ["H", 0.3333, 1.0, 0.3412], ["H", 0.1667, 0.1667, 0.3412], ["H", 0.3333, 0.5, 0.3412], ["H", 0.5, 0.8333, 0.3412], ["H", 0.6667, 0.6667, 0.3412], ["H", 0.6667, 0.1667, 0.3412], ["H", 0.8333, 0.5, 0.3412], ["H", 0.0, 0.8333, 0.3412], ["H", 1.0, 0.3333, 0.3412], ["Ga", 0.9792, 0.4819, 0.9979], ["Ga", 0.1661, 0.839, 0.9997], ["Ga", 0.002, 0.0089, 0.0029], ["Ga", 0.1732, 0.3386, 0.9976], ["Ga", 0.3338, 0.6648, 0.9996], ["Ga", 0.3325, 0.169, 0.0031], ["Ga", 0.4997, 0.5014, 0.9999], ["Ga", 0.6704, 0.8322, 0.0001], ["Ga", 0.4951, 0.9924, 0.9988], ["Ga", 0.6677, 0.3264, 0.9994], ["Ga", 0.8366, 0.6685, 0.0017], ["Ga", 0.8247, 0.1558, 0.9985], ["N", 0.1559, 0.662, 0.0097], ["N", 0.3307, 0.9997, 0.0144], ["N", 0.1721, 0.1752, 0.0152], ["N", 0.3333, 0.5015, 0.0151], ["N", 0.5027, 0.8329, 0.0135], ["N", 0.5031, 0.3333, 0.0131], ["N", 0.6706, 0.6676, 0.0142], ["N", 0.8323, 0.9975, 0.0151], ["N", 0.6613, 0.1603, 0.0136], ["N", 0.8285, 0.4995, 0.0144], ["N", 0.0013, 0.8375, 0.0138], ["N", 0.9969, 0.3261, 0.0111], ["Ga", 0.1648, 0.6655, 0.054], ["Ga", 0.3334, 0.9999, 0.0557], ["Ga", 0.1679, 0.1692, 0.0561], ["Ga", 0.3331, 0.4998, 0.0554], ["Ga", 0.5009, 0.8337, 0.055], ["Ga", 0.5013, 0.3343, 0.0551], ["Ga", 0.6668, 0.667, 0.0554], ["Ga", 0.8324, 0.9996, 0.0558], ["Ga", 0.6659, 0.1655, 0.0549], ["Ga", 0.8327, 0.4998, 0.0557], ["Ga", 0.0001, 0.8339, 0.0556], ["Ga", 0.0001, 0.3318, 0.054], ["N", 0.0, 0.5, 0.069], ["N", 0.1667, 0.8333, 0.069], ["N", 0.0, 0.0, 0.069], ["N", 0.1667, 0.3333, 0.069], ["N", 0.3333, 0.6667, 0.069], ["N", 0.3333, 0.1667, 0.069], ["N", 0.5, 0.5, 0.069], ["N", 0.6667, 0.8333, 0.069], ["N", 0.5, 0.0, 0.069], ["N", 0.6667, 0.3333, 0.069], ["N", 0.8333, 0.6667, 0.069], ["N", 0.8333, 0.1667, 0.069], ["Ga", 0.0, 0.5, 0.1107], ["Ga", 0.1667, 0.8333, 0.1107], ["Ga", 0.0, 0.0, 0.1107], ["Ga", 0.1667, 0.3333, 0.1107], ["Ga", 0.3333, 0.6667, 0.1107], ["Ga", 0.3333, 0.1667, 0.1107], ["Ga", 0.5, 0.5, 0.1107], ["Ga", 0.6667, 0.8333, 0.1107], ["Ga", 0.5, 0.0, 0.1107], ["Ga", 0.6667, 0.3333, 0.1107], ["Ga", 0.8333, 0.6667, 0.1107], ["Ga", 0.8333, 0.1667, 0.1107], ["N", 0.1667, 0.6667, 0.1243], ["N", 0.3333, 1.0, 0.1243], ["N", 0.1667, 0.1667, 0.1243], ["N", 0.3333, 0.5, 0.1243], ["N", 0.5, 0.8333, 0.1243], ["N", 0.5, 0.3333, 0.1243], ["N", 0.6667, 0.6667, 0.1243], ["N", 0.8333, 1.0, 0.1243], ["N", 0.6667, 0.1667, 0.1243], ["N", 0.8333, 0.5, 0.1243], ["N", 0.0, 0.8333, 0.1243], ["N", 1.0, 0.3333, 0.1243], ["Ga", 0.1667, 0.6667, 0.166], ["Ga", 0.3333, 1.0, 0.166], ["Ga", 0.1667, 0.1667, 0.166], ["Ga", 0.3333, 0.5, 0.166], ["Ga", 0.5, 0.8333, 0.166], ["Ga", 0.5, 0.3333, 0.166], ["Ga", 0.6667, 0.6667, 0.166], ["Ga", 0.8333, 1.0, 0.166], ["Ga", 0.6667, 0.1667, 0.166], ["Ga", 0.8333, 0.5, 0.166], ["Ga", 0.0, 0.8333, 0.166], ["Ga", 1.0, 0.3333, 0.166], ["N", 0.0, 0.5, 0.1797], ["N", 0.1667, 0.8333, 0.1797], ["N", 0.0, 0.0, 0.1797], ["N", 0.1667, 0.3333, 0.1797], ["N", 0.3333, 0.6667, 0.1797], ["N", 0.3333, 0.1667, 0.1797], ["N", 0.5, 0.5, 0.1797], ["N", 0.6667, 0.8333, 0.1797], ["N", 0.5, 0.0, 0.1797], ["N", 0.6667, 0.3333, 0.1797], ["N", 0.8333, 0.6667, 0.1797], ["N", 0.8333, 0.1667, 0.1797], ["Ga", 0.0, 0.5, 0.2214], ["Ga", 0.1667, 0.8333, 0.2214], ["Ga", 0.0, 0.0, 0.2214], ["Ga", 0.1667, 0.3333, 0.2214], ["Ga", 0.3333, 0.6667, 0.2214], ["Ga", 0.3333, 0.1667, 0.2214], ["Ga", 0.5, 0.5, 0.2214], ["Ga", 0.6667, 0.8333, 0.2214], ["Ga", 0.5, 0.0, 0.2214], ["Ga", 0.6667, 0.3333, 0.2214], ["Ga", 0.8333, 0.6667, 0.2214], ["Ga", 0.8333, 0.1667, 0.2214], ["N", 0.1667, 0.6667, 0.235], ["N", 0.3333, 1.0, 0.235], ["N", 0.1667, 0.1667, 0.235], ["N", 0.3333, 0.5, 0.235], ["N", 0.5, 0.8333, 0.235], ["N", 0.5, 0.3333, 0.235], ["N", 0.6667, 0.6667, 0.235], ["N", 0.8333, 1.0, 0.235], ["N", 0.6667, 0.1667, 0.235], ["N", 0.8333, 0.5, 0.235], ["N", 0.0, 0.8333, 0.235], ["N", 1.0, 0.3333, 0.235], ["H", 0.3333, 1.0, 0.2568], ["H", 0.1667, 0.1667, 0.2568], ["H", 0.3333, 0.5, 0.2568], ["H", 0.5, 0.8333, 0.2568], ["H", 0.6667, 0.6667, 0.2568], ["H", 0.6667, 0.1667, 0.2568], ["H", 0.8333, 0.5, 0.2568], ["H", 0.0, 0.8333, 0.2568], ["H", 1.0, 0.3333, 0.2568], ["Si", 0.9797, 0.7591, 0.9371], ["Si", 0.6962, 0.6849, 0.7023], ["O", 0.0336, 0.0752, 0.9662], ["O", 0.9344, 0.7417, 0.7547], ["O", 0.6063, 0.9908, 0.6802], ["Si", 0.4318, 0.1008, 0.9469], ["Si", 0.4281, 0.3161, 0.8472], ["Si", 0.1404, 0.0531, 0.9471], ["O", 0.4896, 0.245, 0.7752], ["Al", 0.4986, 0.8511, 0.889], ["Al", 0.1981, 0.6487, 0.7299], ["O", 0.7445, 0.0674, 0.9649], ["Si", 0.021, 0.6257, 0.8417], ["Al", 0.5531, 0.3056, 0.6503], ["O", 0.9741, 0.3525, 0.6851], ["O", 0.2902, 0.1688, 0.7307], ["O", 0.8392, 0.0041, 0.9149], ["O", 0.809, 0.696, 0.6365], ["O", 0.7357, 0.3035, 0.6835], ["O", 0.5799, 0.2312, 0.9596], ["O", 0.3315, 0.6188, 0.7206], ["Si", 0.9486, 0.6923, 0.723], ["Si", 0.3863, 0.0489, 0.8813], ["Si", 0.6543, 0.0042, 0.6489], ["Al", 0.8554, 0.3472, 0.6551], ["O", 0.4132, 0.154, 0.6329], ["O", 0.7485, 0.7271, 0.8347], ["O", 0.7881, 0.8346, 0.6877], ["Al", 0.6776, 0.6505, 0.9457], ["O", 0.7772, 0.5593, 0.8692], ["Si", 0.4185, 0.5661, 0.794], ["O", 0.722, 0.9446, 0.8308], ["Si", 0.134, 0.54, 0.7929], ["N", 0.9487, 0.9737, 0.8574], ["O", 0.8384, 0.3744, 0.9674], ["N", 0.3317, 0.0106, 0.6848], ["O", 0.0695, 0.6948, 0.9239], ["O", 0.8391, 0.1583, 0.8633], ["Al", 0.1148, 0.3057, 0.6804], ["O", 0.4945, 0.4783, 0.7845], ["Si", 0.3639, 0.5227, 0.948], ["O", 0.3729, 0.541, 0.9133], ["O", 0.0912, 0.6323, 0.8726], ["O", 0.7943, 0.1438, 0.7194], ["O", 0.6054, 0.6768, 0.7297], ["Si", 0.541, 0.1358, 0.7669], ["Al", 0.3601, 0.9881, 0.6487], ["O", 0.8464, 0.6695, 0.96], ["O", 0.4218, 0.1155, 0.9136], ["Si", 0.1473, 0.164, 0.7405], ["O", 0.2334, 0.9065, 0.8817], ["Al", 0.6518, 0.474, 0.8945], ["N", 0.3326, 0.7762, 0.9084], ["O", 0.1683, 0.9122, 0.7803], ["O", 0.6898, 0.8853, 0.6364], ["Al", 0.2794, 0.8591, 0.7689], ["O", 0.4978, 0.6669, 0.8206], ["O", 0.2971, 0.4102, 0.6786], ["Si", 0.4048, 0.8133, 0.941], ["O", 0.2063, 0.8288, 0.6339], ["O", 0.2664, 0.8384, 0.7302], ["O", 0.0924, 0.296, 0.6416], ["O", 0.4821, 0.3137, 0.6841], ["O", 0.9159, 0.8109, 0.9135], ["Si", 0.5785, 0.3959, 0.791], ["O", 0.5325, 0.1271, 0.7303], ["O", 0.7878, 0.1599, 0.638], ["O", 0.0525, 0.8299, 0.7028], ["N", 0.2353, 0.4649, 0.7997], ["Si", 0.4956, 0.5801, 0.8894], ["O", 0.705, 0.2079, 0.777], ["N", 0.4123, 0.9499, 0.9607], ["O", 0.9857, 0.988, 0.6384], ["Al", 0.6189, 0.0264, 0.7163], ["Si", 0.6329, 0.775, 0.8389], ["O", 0.5731, 0.8895, 0.9262], ["O", 0.2042, 0.6665, 0.7687], ["O", 0.5395, 0.8732, 0.7334], ["Si", 0.1721, 0.6714, 0.6485], ["O", 0.5241, 0.0189, 0.8767], ["Si", 0.8182, 0.3724, 0.7698], ["N", 0.5824, 0.3776, 0.8269], ["Al", 0.9606, 0.972, 0.8965], ["Al", 0.8373, 0.8495, 0.6526], ["O", 0.2233, 0.3852, 0.9602], ["Si", 0.7318, 0.4323, 0.8471], ["Si", 0.0196, 0.8919, 0.7714], ["O", 0.0132, 0.535, 0.6387], ["O", 0.9754, 0.4278, 0.7822], ["Si", 0.2113, 0.8619, 0.6993], ["O", 0.1279, 0.0714, 0.9143], ["O", 0.4481, 0.6779, 0.7699], ["O", 0.4461, 0.9822, 0.7789], ["O", 0.739, 0.211, 0.9178], ["N", 0.5108, 0.5253, 0.9611], ["O", 0.0986, 0.2275, 0.7144], ["O", 0.7138, 0.4383, 0.9256], ["Si", 0.7332, 0.3179, 0.9396], ["O", 0.7144, 0.8226, 0.9599], ["O", 0.0272, 0.004, 0.7482], ["Si", 0.9161, 0.8404, 0.8335], ["O", 0.6377, 0.62, 0.9097], ["O", 0.83, 0.3805, 0.7356], ["O", 0.1993, 0.7223, 0.6812], ["O", 0.027, 0.6023, 0.7226], ["O", 0.5754, 0.5882, 0.6795], ["O", 0.2913, 0.6449, 0.6359], ["Si", 0.8841, 0.0729, 0.8418], ["Si", 0.179, 0.7494, 0.8962], ["N", 0.4797, 0.4303, 0.8755], ["N", 0.5491, 0.7381, 0.872], ["Si", 0.1705, 0.2842, 0.8054], ["O", 0.3855, 0.1582, 0.8594], ["O", 0.5077, 0.9801, 0.6328], ["O", 0.0127, 0.1902, 0.8202], ["O", 0.6777, 0.304, 0.8701], ["O", 0.7125, 0.3545, 0.6334], ["O", 0.1036, 0.8883, 0.9572], ["O", 0.7408, 0.4598, 0.7797], ["O", 0.3081, 0.135, 0.9607], ["O", 0.8823, 0.4772, 0.8328], ["O", 0.9435, 0.8971, 0.8006], ["Si", 0.4468, 0.4399, 0.6723], ["Al", 0.4091, 0.1609, 0.7093], ["O", 0.1362, 0.6334, 0.8195], ["Si", 0.7344, 0.9611, 0.9405], ["N", 0.3613, 0.6709, 0.9606], ["Si", 0.8369, 0.2957, 0.7086], ["Si", 0.4816, 0.7107, 0.7367], ["O", 0.2945, 0.29, 0.827], ["O", 0.004, 0.7614, 0.8388], ["Al", 0.7134, 0.1768, 0.8809], ["O", 0.7936, 0.6158, 0.709], ["O", 0.4857, 0.422, 0.6379], ["O", 0.1724, 0.2341, 0.7729]]}, "definitions": "The barrier for holes is the channel's valence edge less the insulator's, and that for electrons is the insulator's conduction edge less the channel's. By our own rule, the glass's valence edge passes over one filled level for every 20 anions, which in oxides usually puts it 0.2 to 0.7 eV under the highest, and with nitrogen can put it further. Its conduction edge passes over up to as many empty levels that are spread over fewer than ten atoms.", "run_times": ["r²SCAN and HSE06 on the channel's crystal (4 atoms): 11 s on 16 vCPUs (Intel Xeon).", "melt, quench and vibrations of the glass with PET-MAD, 6 runs (119 atoms): 1,341 to 2,160 s each on 4 vCPUs (AMD EPYC, Intel Xeon).", "r²SCAN relaxation of the glass in the DFT code, 6 runs (119 atoms): 107 to 405 s each on 16 vCPUs (AMD EPYC, Intel Xeon).", "levels of the glass in the DFT code, once with HSE06 and twice with dielectric-dependent PBE0, 6 runs (119 atoms): 224 to 442 s each on 16 vCPUs (AMD EPYC, Intel Xeon).", "melt and quench of the insulator on the channel with PET-MAD, 10 runs (303 atoms): 1,388 to 3,026 s each on 16 vCPUs (AMD EPYC).", "r²SCAN relaxation of the stack in the DFT code, 10 runs (393 atoms): 323 to 1,605 s each on 16 vCPUs (Intel Xeon)."]}